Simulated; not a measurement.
{"formula": "Ba6AsTe2I3", "space_group": "C2/m", "property": "band gap", "method": {"name": "HSE06, without phonons or spin–orbit coupling, but for the values that name the coupling", "program": "dft", "known_error": "In our tests HSE06 closed several narrow gaps, of up to 0.3 eV, and an optical one of 0.75 eV. A zero can also be false where the real crystal has a lower symmetry."}, "notes": ["The calculation keeps the crystal's symmetry, so it could miss a gap that needs orbitals or charges to order, or atoms to pair."], "structure": {"cell": {"a": 8.522, "b": 14.704, "c": 8.492, "beta": 109.41}, "sites": [["Ba", "4i", 0.2401, 0, 0.7722], ["Ba", "8j", 0.2326, 0.1584, 0.2237], ["As", "2a", 0, 0, 0], ["Te", "4g", 0, 0.3343, 0], ["I", "2d", 0, 0.5, 0.5], ["I", "4h", 0, 0.1727, 0.5]], "relaxed_in": "r²SCAN+rVV10", "starting_structure": "a calculated one from the Alexandria database"}, "values": {"band_gap_eV": 0.0, "band_gap_with_spin_orbit_eV": 0.0}, "ground_state": {"method": "r²SCAN+rVV10", "program": "dft", "energy_above_hull_meV_per_atom": 0, "band_gap_eV": 0.0, "band_gap_with_spin_orbit_eV": 0.0, "magnetic_order": "none"}, "notes_on_the_results": {"notes": ["When HSE06 is made self-consistent with spin–orbit coupling, there is still no gap."]}, "run_times": {"this_property": ["HSE06 single point with band energies (12 atoms, 36 k-points, bands at 10 k-points): 39 s on 32 vCPUs (Intel Xeon).", "r²SCAN+SOC single point with band energies (12 atoms, 4×4×4 k-mesh, with a search for the band edges over many further k-points): 41 s on 16 vCPUs (AMD EPYC).", "HSE06+SOC single point with band energies (12 atoms, 36 k-points, bands at 4 k-points): 4.5 min on 32 vCPUs (Intel Xeon).", "r²SCAN single point (12 atoms, 3×3×3 k-mesh): 16 s on 4 vCPUs (Intel Xeon).", "r²SCAN single point (12 atoms, 192 k-points): 14 s on 16 vCPUs (AMD EPYC).", "r²SCAN single point with band energies (12 atoms, 96 k-points, bands at 160 k-points): 27 s on 16 vCPUs (AMD EPYC).", "Together these used 3.2 vCPU-hours."]}}